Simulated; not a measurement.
{"formula": "Be2SeS", "space_group": "I-42d", "property": "point defect", "of": {"defect": "N on Se's site"}, "method": {"name": "r²SCAN supercell at one k-point, searched from several starting structures in PBEsol, corrected for its size, and set against HSE06's band edges", "program": "VASP 6.6.1, with our DFT code for the band edges and the permittivity, and pydefect 0.10.1 for the correction", "known_error": "Twenty-four acceptors' levels were 0.26 eV from measured ones on average, and mostly too deep; formation energies were 0.5 eV off for Schottky and Frenkel pairs, nearly all in halides, and a like calculation of neutral oxygen vacancies was 0.8 eV off."}, "notes": ["Charges from +1 to −1 were calculated, in a supercell of 64 atoms whose images lie 10.0 Å apart. There, at one mean-value k-point, away from Γ, VASP relaxed eight defect structures with PBEsol, and then, with r²SCAN, the best at each charge that the defect held. A relaxation stops, often at its first step in the second functional, once it is predicted to gain under 4 meV more in the first or 8 meV in the second, and that gain is counted. One that runs out of steps may have up to 50 meV left. The size correction (after Kumagai and Oba) uses a static permittivity of 7.3.", "The remaining notes are on the crystal's structure and ground state.", "The gap in r²SCAN is typically 20 to 30% too narrow, by our tests."], "caution": "Some of these results are doubtful; see the notes after them.", "structure": {"cell": {"a": 5.015, "c": 10.022}, "sites": [["Be", "8d", 0.268, 0.25, 0.125], ["Se", "4a", 0, 0, 0], ["S", "4b", 0, 0, 0.5]], "relaxed_in": "r²SCAN", "starting_structure": "a calculated one from the Alexandria database"}, "values": {"host_band_gap_eV": 3.7, "stable_charges": [0, -1], "transition_levels": [{"charges": "0/-1", "above_valence_band_eV": 0.14, "below_conduction_band_eV": 3.56, "kind": "shallow acceptor"}], "formation_energy_with_fermi_level_at_valence_band_top_eV": {"0": 2.83, "-1": 2.97}, "formation_energy_with_fermi_level_in_mid_gap_eV": 1.12, "growth_for_these_energies": {"favours_the_defect": "most", "chemical_potentials_from_elements_at_0_K_eV": {"N": -1.03, "Se": -0.53}, "in_equilibrium_with": ["the phases into which the crystal would decompose, in its place", "N₂ gas at 1000 K and 1 bar", "solid BeSe from the Materials Project", "solid Be₃N₂ from the Materials Project"]}}, "ground_state": {"method": "r²SCAN", "program": "our DFT code", "energy_above_hull_meV_per_atom": 10, "magnetic_order": "none"}, "notes_on_the_results": {"notes": ["Aligned by the mean electrostatic potential, HSE06's valence-band top lies 0.38 eV below r²SCAN's, and its conduction-band bottom 0.04 eV above r²SCAN's, whose gap is 3.27 eV with the supercell's settings. Unless it is said below, a deep level stays put while those edges move, so its depth changes by that edge's shift.", "The level (0/−1) is shallow: no deeper state of its hole was found by a search that began in PBEsol, and a hydrogen-like model with a calculated band mass of 0.56 free-electron masses binds it by roughly 0.14 eV.", "At a charge of −1, it has 4 Be at 1.71 Å, where Se had 4 Be at 2.22 Å.", "These energies put the crystal 10 meV per atom above its competing phases of other formulas, which is within the functional's error, so it is taken as level with them, which narrows the chemical potentials' range or fixes them.", "N₂ is taken as no richer than at 1000 K and 1 bar, and all else is at 0 K. With the Fermi level less than 0.73 eV below the conduction-band bottom its energy is below zero, so it would form until it had pushed the Fermi level back.", "Only the nearest neighbours are listed, so longer bonds may be left out. HSE06 often makes so wide a gap too narrow, by a few tenths of an eV or, in the widest, by over 2 eV, so levels may lie further from one edge or both than is given, and one just inside the true gap may be missed. The edges' error also passes into the formation energies of charged states, and of those with a shallow or localised carrier."]}, "run_times": {"this_property": ["Our DFT code, r²SCAN single point (8 atoms, 75 k-points): 5 s on 4 vCPUs (Intel Xeon).", "Our DFT code, HSE06 single point with band energies (8 atoms, 75 k-points, bands at 1 k-point): 10 s on 16 vCPUs (AMD EPYC).", "Our DFT code, r²SCAN single point with band energies (8 atoms, 147 k-points, bands at 4 k-points): 6 s on 4 vCPUs (Intel Xeon).", "Our DFT code, r²SCAN DFPT Γ-point phonons, permittivity and Born charges with their ground state (8 atoms, 75 k-points, further k-points of its own for the field's response): 25 s on 4 vCPUs (AMD EPYC).", "pydefect, finite-size charge corrections, 7 runs: 2 to 4 s each on 4 vCPUs, summing to 17 s.", "Its runs, timed or not, include those on the perfect crystal, and any on an element, but not those behind its hull of competing phases."]}}